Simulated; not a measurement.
{"formula": "Ca3Al3SbSi2O14", "space_group": "P321", "property": "second-order optical susceptibility", "method": {"name": "r²SCAN perturbation theory to third order, for the electrons at low frequency with the ions held", "program": "The DFT code, with our own scripts for the figures over directions", "known_error": "In our tests on 17 crystals with gaps over 1.5 eV in r²SCAN, a main entry was typically 15% from the one measured with infrared light and at worst 3 times it, in NaNO₂, and small entries were far rougher."}, "notes": ["The response has local fields but no excitons, and keeps r²SCAN's own gap, which is about 4.9 eV on its k-mesh, though a mesh can miss the band edges.", "d is half of χ⁽²⁾, in Voigt's notation with x along a and z along c. Symmetry, and Kleinman's at low frequency, gives the entries that aren't listed, and all change sign in the inverted crystal.", "A powder's d is Kurtz and Perry's root mean square over orientations, which ignores phase matching. The largest d is a size, without its sign.", "Miller's ratio is the powder's d over the cube of the mean linear susceptibility.", "The values leave out spin–orbit coupling.", "The remaining notes are on the crystal's structure and ground state.", "The gap in r²SCAN is typically 20 to 30% too narrow, by our tests."], "structure": {"cell": {"a": 8.019, "c": 4.92}, "sites": [["Ca", "3e", 0.4254, 0, 0], ["Al", "3f", 0.7441, 0, 0.5], ["Sb", "1a", 0, 0, 0], ["Si", "2d", "1/3", "2/3", 0.4586], ["O", "2d", "1/3", "2/3", 0.7836], ["O", "6g", 0.0928, 0.227, 0.7608], ["O", "6g", 0.1562, 0.6849, 0.323]], "relaxed_in": "r²SCAN", "starting_structure": "a calculated one from the Materials Cloud three-dimensional crystals database, as copied in the data set Massive Atomic Diversity"}, "values": {"powder_d_pm_per_V": 0.65, "largest_d_with_pump_and_harmonic_polarised_alike_pm_per_V": 0.93, "light_polarised_for_that_d": "along a", "d_pm_per_V": {"d11": -0.93}, "refractive_indices_for_light_polarised": {"across c": 1.717, "along c": 1.728}, "miller_ratio_pm_per_V": 0.086}, "ground_state": {"method": "r²SCAN", "program": "dft", "energy_above_hull_meV_per_atom": 3, "magnetic_order": "none"}, "run_times": {"this_property": ["r²SCAN DFPT Raman tensors and χ⁽²⁾ with their ground state (23 atoms, 16 k-points, 36-point k-mesh for the density and further k-points of its own for the field's response): 69 s on 16 vCPUs (AMD EPYC)."]}}